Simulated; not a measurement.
{"formula": "PbTiO3", "space_group": "C2/c", "property": "refractive index and optical absorption", "method": {"name": "r²SCAN by independent particles, moved to HSE06's gap, without excitons, local fields, phonons or spin–orbit coupling", "program": "dft", "known_error": "In our tests on 54 crystals with direct gaps over 1.2 eV, it missed the refractive index measured below the gap by 3% on average, while Abbe numbers were about a quarter too high, and absorption near the edge was often only half the measured."}, "notes": ["If p, d or f levels of Pb form a band edge, spin–orbit coupling mixes them, which can brighten a weak or forbidden transition, though not one that parity forbids.", "The onsets share the error of HSE06's gap. In our tests on 25 oxides of early transition metals to which it gave 2 to 4 eV, HSE06 missed the measured gap, mostly an edge of absorption, by 0.4 eV on average, and was usually too wide.", "Coordinates of k are in the reciprocal axes of the conventional cell.", "The remaining notes are on the crystal's structure and ground state.", "In a wide-gap oxide of Ti, V, Nb, Ta, Mo or W, the gap in r²SCAN is typically 0 to 15% below the measured edge of absorption, by our tests."], "caution": "Some of these results are doubtful; see the notes after them.", "structure": {"cell": {"a": 10.282, "b": 11.968, "c": 5.163, "beta": 88.39}, "sites": [["Pb", "8f", 0.1973, 0.1523, 0.2499], ["Ti", "4e", 0, 0.4304, 0.25], ["Ti", "4e", 0, 0.6977, 0.25], ["O", "8f", 0.0962, 0.4388, 0.9158], ["O", "8f", 0.102, 0.323, 0.4198], ["O", "8f", 0.1381, 0.2159, 0.8516]], "relaxed_in": "r²SCAN", "starting_structure": "a calculated one from the Alexandria database"}, "values": {"refractive_index_at_long_wavelengths": 2.2, "electronic_permittivity": 4.85, "refractive_index_at_589_nm": 2.29, "refractive_index_at_589_nm_by_polarisation": {"along b": 2.23, "at 27° from c": 2.27, "at 25° from a": 2.37}, "birefringence_at_long_wavelengths": 0.123, "birefringence_at_589_nm": 0.144, "abbe_number": 19, "onset_of_direct_absorption_at_1_per_μm_eV": 4.02, "onset_above_band_gap_eV": 0.17, "onset_of_direct_absorption_at_10_per_μm_eV": 4.24, "direct_absorption_at_589_nm_per_μm": 0, "efficiency_of_an_ideal_solar_cell_0.5_μm_thick_by_direct_absorption_percent": 0.0}, "measured": ["Measured on PbTiO3 (P4mm): electronic permittivity 6.25.", "Measured on PbTiO3 (P4mm): electronic permittivity 7 (300 K).", "Measured on PbTiO3 (P4mm): refractive index 2.668 (ceramic, at 633 nm, 300 K, ellipsometry).", "Measured on PbTiO3 (P4mm): refractive index 2.793 (at 488 nm, in the basal plane, 298 K).", "Measured on PbTiO3 (tetragonal, P4mm): refractive index 2.75 (at 589 nm).", "Measured on PbTiO3 (P4mm): refractive index 2.5637 (at 1152 nm, in the basal plane, 298 K).", "Measured on PbTiO3 (P4mm): refractive index 2.6977 (at 589 nm)."], "ground_state": {"method": "r²SCAN", "program": "dft", "energy_above_hull_meV_per_atom": 44, "magnetic_order": "none"}, "notes_on_the_results": {"notes": ["Every transition is moved up by 0.85 eV, which makes the least direct gap 3.96 eV, as in HSE06. The band gap in HSE06 is 3.85 eV, and without phonons nothing is absorbed between the two.", "The transition across r²SCAN's least direct gap, at a point near k = (0.64, 0, 0.51), is weak: its Kane energy 2|p|²/m is 0.11 eV, as a mean over polarisations. The first transition at that point whose mean Kane energy is 1 eV or more lies 1.37 eV higher.", "The polarisations' onsets lie close together: their spread, from where one reaches 1 per μm to where all do, is 0.06 eV.", "Up to 11 eV, the mean ε₂, smoothed by 0.1 eV, has peaks of 6.5 at 5.2 eV and 6.7 at 7.9 eV.", "Spin–orbit coupling, which is left out, narrows the least direct gap by 0.12 eV, and may move the onsets by as much.", "The remaining notes are on the crystal's structure and ground state.", "The crystal's relaxation moved far from the starting structure.", "The crystal lies 44 meV per atom above another structure of this formula, a measured one (COD 2107521) in space group P4mm."]}, "run_times": {"this_property": ["HSE06 single point with band energies (20 atoms, 16 k-points, bands at 3 k-points): 24 s on 16 vCPUs (AMD EPYC).", "r²SCAN single point with independent-particle optics (20 atoms, 54 k-points, 174 bands, k·p interpolation between the k-points): 94 s on 4 vCPUs (AMD EPYC).", "r²SCAN single point with independent-particle optics (20 atoms, 54 k-points, 1 k-point for the optics, 54 empty bands): 33 s on 4 vCPUs (AMD EPYC).", "Together these used 15 vCPU-minutes."]}}